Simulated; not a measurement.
{"formula": "Li2O2", "space_group": "Pnma", "property": "relaxed structure and formation energy", "method": {"name": "r²SCAN", "program": "dft", "known_error": "On oxides and halides in our tests, it missed measured formation enthalpies by 0.07 eV per atom and volumes by 1% on average. Its competing phases and elements may have used any of our builds. Put on one zero, their energies agreed within 0.13 meV per atom in nine of ten, but about one magnetic run in fifty ended in another state."}, "notes": ["A learned potential took the relaxation's first steps, and DFT finished it. No distortion of lower symmetry was looked for, except any that an order of spins or orbitals brings, so the crystal may be unstable against one.", "The hull is built from a list of measured and predicted phases of these elements, in the same method. Most of those were relaxed by a learned potential and then loosely by DFT, which in a few left the potential's cell as it was.", "A label such as Li1 counts that element's sites, in the structure's order.", "The formation energy is relative to bcc Li and O₂ molecules.", "The gap in r²SCAN is typically 20 to 30% too narrow, by our tests."], "values": {"formation_energy_eV_per_atom": -1.513, "energy_above_hull_meV_per_atom": 15, "cohesive_energy_eV_per_atom": 3.72, "band_gap_eV": 2.68, "gap_is_direct": false, "least_direct_gap_eV": 3.63, "density_g_per_cm3": 2.37, "volume_Å3_per_atom": 8.05, "magnetic_order": "none", "dimensions_of_bonding": 3, "is_polar": false, "nearest_neighbours_Å": {"O–O": 1.51, "Li–O": 1.97}, "neighbours": {"Li1": "6 O (2 at 2.02, 2 at 2.10 and 2 at 2.13 Å)", "Li2": "6 O (2 at 1.97, 2 at 1.99 and 2 at 2.05 Å)", "O": "1 O at 1.51 Å and 6 Li at 1.97 to 2.13 Å"}, "shortest_distances_of_other_pairs_Å": {"Li–Li": 2.61}, "lowest_mixture_of_other_formulas": [{"formula": "Li2O", "space_group": "Fm-3m", "share_of_atoms": 0.75, "formation_energy_eV_per_atom": -1.982, "structure_is_from": "the Materials Project"}, {"formula": "O2", "space_group": "C2/m", "share_of_atoms": 0.25, "formation_energy_eV_per_atom": -0.028, "structure_is_from": "the Materials Project"}], "energy_above_that_mixture_meV_per_atom": -19}, "measured": ["Measured on Li2O2 (P63/mmc): density 2.36 g/cm³ (given as specific gravity).", "Measured on Li2O2 (hexagonal, P63/mmc): density 2.31 g/cm³ (298 K).", "Measured on Li2O2 (P63/mmc): formation enthalpy -634.3 kJ/mol (298.15 K).", "Measured on Li2O2 (P63/mmc): formation enthalpy -151.2 kcal/mol, or -1.639 eV/atom (298 K).", "Measured on Li2O2 (hexagonal, P63/mmc): formation enthalpy -636 kJ/mol.", "Measured on Li2O2 (P63/mmc): optical gap 3.0 eV (powder, 295 K, UV/Vis diffuse reflectance).", "Measured on LiO (P63/mmc): volume 8.47 Å³/atom (diffraction).", "Measured on LiO (P63/mmc): volume 8.37 Å³/atom (diffraction)."], "structure": {"cell": {"a": 5.306, "b": 3.955, "c": 6.134}, "sites": [["Li", "4c", 0.0693, 0.25, 0.1373], ["Li", "4c", 0.0981, 0.25, 0.6104], ["O", "8d", 0.2489, 0.5588, 0.3765]], "relaxed_in": "r²SCAN", "before_relaxation": {"source": "a calculated one from the Alexandria database", "space_group": "Pnma", "cell": {"a": 5.414, "b": 4.006, "c": 6.261}, "sites": [["Li", "4c", 0.0684, 0.25, 0.1383], ["Li", "4c", 0.0988, 0.25, 0.6095], ["O", "8d", 0.2488, 0.5588, 0.3765]]}}, "notes_on_the_results": {"notes": ["Through its 6 O, each Li shares edges with 12 Li, and corners with 6 Li (Li–O–Li 166 to 167°).", "The crystal lies 15 meV per atom above another structure of this formula, one from the Materials Project in space group P6_3/mmc. That structure has a formation energy of −1.528 eV per atom and 8.0 Å³ per atom, and is listed with 8 atoms in its primitive cell. On its own mesh of k-points, that structure's gap is 2.8 eV in r²SCAN.", "No moments survive from a start with parallel spins.", "The band gap is indirect, from Γ to the zone-boundary point k = (0, 0.5, 0). The least direct gap lies at a point near k = (0.03, 0.47, 0.03). Here k is in the reciprocal axes of the conventional cell."]}, "run_times": {"relaxation_and_ground_state": ["The learned potential PET-MAD, first guess at the structure, which DFT may not use (16 atoms): 15 s on 4 vCPUs (AMD EPYC).", "r²SCAN single point, 2 runs (16 atoms): 9 s (72 k-points, spin-polarised) and 11 s (280 k-points) on 4 vCPUs (AMD EPYC).", "r²SCAN relaxation (16 atoms, 72 k-points, 7 steps): 13 s on 4 vCPUs (AMD EPYC).", "r²SCAN single point with band energies (16 atoms, 72 k-points, bands at 112 k-points): 6 s on 16 vCPUs (AMD EPYC).", "r²SCAN single point with band energies, 2 runs (16 atoms, 72 k-points): 7 s (bands at 9 k-points) and 8 s (bands at 7 k-points) on 4 vCPUs.", "Together these used 5.8 vCPU-minutes."]}}